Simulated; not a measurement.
{"formula": "ReO3", "space_group": "Pm-3m", "property": "Bader charges", "method": {"name": "r²SCAN, with Bader's analysis of the density", "program": "our DFT code", "known_error": "In our tests on over 100 crystals, our DFT code's and VASP's mean charges of an element differed by 0.01 e in the median, and by about 0.3 e at most, in perchlorates, where our DFT code's match a calculation with all the electrons."}, "notes": ["A Bader charge is not an oxidation state: in a salt it's usually smaller, and in an alloy it also counts how the atoms share the space.", "Our own script averages the atoms' charges, and gives any maximum of the density on a bond between two like atoms of a non-metal or metalloid to those atoms.", "Electrons between the atoms, as in an electride, count as an atom's unless the density has a maximum there.", "The values leave out spin–orbit coupling."], "values": {"mean_charges_e": {"Re": 2.98, "O": -0.99}, "mean_basin_volumes_Å3": {"Re": 9.2, "O": 13.8}}, "structure": {"cell": {"a": 3.746}, "sites": [["Re", "1a", 0, 0, 0], ["O", "3d", 0.5, 0, 0]], "relaxed_in": "r²SCAN", "starting_structure": "a measured one from the Crystallography Open Database"}, "ground_state": {"method": "r²SCAN", "program": "our DFT code", "energy_above_hull_meV_per_atom": 0, "magnetic_order": "none"}, "notes_on_the_results": {"notes": ["The basins leave out 3% of the cell, where the density is under 0.001 electrons per bohr³."]}, "run_times": {"this_property": ["Our DFT code, r²SCAN single point with Bader charges (4 atoms, 4,000 k-points): 6 s on 4 vCPUs (AMD EPYC)."]}}